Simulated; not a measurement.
{"reaction": "CoCl2(NCMe) → CoCl2 + MeCN", "what": "Loss of NCMe from (acetonitrile)dichlorocobalt as a neutral molecule, in the gas", "ligands": {"NCMe": "acetonitrile"}, "about": "Each species is calculated as one uncharged molecule in vacuum, in its lowest form found, whatever its form in a real solid, liquid or vapour. Molecules are chosen to fill series, and some have never been made.", "series": ["Loss of NCMe from MCl2(NCMe) as a neutral molecule, in the gas", "Loss of L from CoCl2L as a neutral molecule, in the gas"], "method": {"program": "Our DFT code, in Gaussian basis sets, with all electrons and scalar relativity (X2C).", "structures": "Shapes, conformers and spins were searched with the learned potential OrbMol-v2. The lowest few of each spin were then relaxed in PBE0-D3(BJ), which also gave the harmonic vibrations. That used x2c-TZVPPall on C and H, and the energies' basis on other atoms.", "energies": "Single points on those structures, each with a search for lower electronic states, in x2c-TZVPPall (quadruple zeta from K on) with added diffuse functions, and with no counterpoise correction. Open shells are unrestricted, and so is a singlet where that lowers it. Each species has the spin that is lowest in ωB97M-V, which is the main method. ωB97M(2) is a double hybrid. Its second-order term can fail badly for a partly filled d shell, above all in the first row.", "CCSD(T)": "On restricted Hartree–Fock orbitals, in x2c-TZVPPall, plus MP2's change on going to x2c-QZVPPall with added diffuse functions. Hf to Hg instead have cc-pwCVTZ-PP and cc-pwCVQZ-PP, with core potentials. The valence is correlated, with any shells just under it, and the rest is frozen. It isn't extrapolated to a complete basis.", "ωB97M-V in PySCF": "A repeat in a second code, PySCF, on the same structures, in def2-TZVPPD, which has core potentials beyond Kr and otherwise no relativity.", "thermal_terms": "An ideal gas at 1 bar, of rigid rotors with PBE0-D3(BJ)'s unscaled harmonic vibrations. The entropy of modes under about 100 cm⁻¹ is damped by Grimme's formula. Only one conformer counts, so entropies and free energies of floppy molecules are rough. All the methods share these terms, and the spin–orbit shift.", "charges_and_bond_orders": "Intrinsic charges and spin populations come from our DFT code's own form of intrinsic atomic orbitals, and bond orders are Wiberg–Mayer indices in similar orbitals.", "spin_orbit_coupling": "Only degenerate radicals' first-order lowering is counted, from their PBE0 orbitals, or for a free atom from our DFT code's built-in PBE atom."}, "check_against_measurements": "On 25 measured binding enthalpies of neutral ligands (mostly CO on transition metals, and amines and ethers on group 13), ωB97M-V is off by a mean of 13 kJ/mol (12%), and misses the marks that were set beforehand. Its changes between like molecules are 52% off, and 23 of the 27 clear ones have the right sign. The other methods' mean errors are PBE0-D3(BJ) 14% (a miss), r²SCAN-D4 17% (a miss), ωB97M(2) 27% (a miss), CCSD(T) 9.9% on 18. CCSD(T)'s leaves out 2 cases with a free Cu atom or opposed spins, withheld by a rule made after this check showed that such values can be far off.", "check_of_the_search": "Of 139 random reactions that were searched again, with 2.5 times the effort and other random starts, 0 of 263 species and 2 of 32 saddles came out over 4 kJ/mol lower. The largest fall in a barrier was 41 kJ/mol (13%). The reaction enthalpies moved by a mean of 0.1 kJ/mol (0.04%). That leaves out 1 whose repeat hadn't ended.", "products_less_reactants": {"enthalpy_at_298_K_kJ_per_mol": {"ωB97M-V": 75.1, "PBE0-D3(BJ)": 81.9, "r²SCAN-D4": 84.9, "ωB97M(2)": 79.1, "CCSD(T)": 82.5, "ωB97M-V in PySCF": 80.7}, "agreement": "The 6 values agree on its sign. They span 10 kJ/mol, or 13% of ωB97M-V's.", "its_parts_kJ_per_mol": {"ωB97M-V electronic energy": 84.6, "spin–orbit shift": -6.2, "PBE0-D3(BJ) zero-point energy": -3.3, "heating to 298 K": -0.1}, "PBE0-D3(BJ)_entropy_at_298_K_J_per_mol_K": 107, "ωB97M-V_Gibbs_energy_at_1_bar_kJ_per_mol": {"298 K": 43, "500 K": 19, "700 K": -6}, "D3(BJ)_dispersion's_part_of_PBE0's_value_kJ_per_mol": 6.1}, "the_broken_bond_in_PBE0-D3(BJ)": {"ligand": "NCMe", "distances_Å": {"Co–N": 2.008}, "bond_order": 0.28, "relaxed_force_constant_N_per_m": 108, "ligand's_intrinsic_charge_e": 0.1, "ligand's_Bader_charge_e": 0.08, "electronic_energy_to_part_the_unrelaxed_fragments_kJ_per_mol": 111, "their_relaxation_afterwards_kJ_per_mol": {"the rest": -19, "the ligand": 0}}, "ceilings_on_the_rate": {"method": "A rough ceiling, as no path was searched: the equilibrium constant, times the rate at which the two products would rejoin if every collision of hard spheres 5 Å across did so, and at most kT/h. A barrier to rejoining, a change of spin or the need to line up makes the real rate lower, perhaps by powers of ten. It's the forward rate alone, in the high-pressure limit, so a small molecule at a reactor's pressure can be far slower, and a surface far faster. The rates aren't checked against measurements, and an error of 10 kJ/mol changes one 8-fold at 300 °C. The methods share their entropies, whose error can be tenfold too, and isn't in the spread.", "200 °C": {"log10_of_the_rate_per_s": {"ωB97M-V": 7.4, "PBE0-D3(BJ)": 6.6, "r²SCAN-D4": 6.3, "ωB97M(2)": 7.0, "CCSD(T)": 6.6}, "spread_across_methods_in_powers_of_ten": 1.1, "in_ωB97M-V": {"set_by": "the products' parting", "ΔH_kJ_per_mol": 74, "log10_of_the_prefactor_of_exp(−ΔH/RT)_per_s": 15.6}}, "300 °C": {"log10_of_the_rate_per_s": {"ωB97M-V": 8.9, "PBE0-D3(BJ)": 8.3, "r²SCAN-D4": 8.0, "ωB97M(2)": 8.5, "CCSD(T)": 8.2}, "spread_across_methods_in_powers_of_ten": 0.9, "in_ωB97M-V": {"set_by": "the products' parting", "ΔH_kJ_per_mol": 73, "log10_of_the_prefactor_of_exp(−ΔH/RT)_per_s": 15.6}}, "400 °C": {"log10_of_the_rate_per_s": {"ωB97M-V": 9.9, "PBE0-D3(BJ)": 9.4, "r²SCAN-D4": 9.2, "ωB97M(2)": 9.6, "CCSD(T)": 9.4}, "spread_across_methods_in_powers_of_ten": 0.8, "in_ωB97M-V": {"set_by": "the products' parting", "ΔH_kJ_per_mol": 73, "log10_of_the_prefactor_of_exp(−ΔH/RT)_per_s": 15.6}}}, "species": [{"species": "CoCl2(NCMe)", "name": "(acetonitrile)dichlorocobalt", "formula": "C2H3Cl2CoN", "spin": "quartet", "⟨S²⟩_in_ωB97M-V": 3.76, "spins_tried": ["doublet", "quartet"], "electronic_energies_of_other_low_spins_over_this_one_kJ_per_mol": {"broken-symmetry doublet (a mixture of spins, with ⟨S²⟩ = 1.31 in ωB97M-V)": {"ωB97M-V": 84.0, "PBE0-D3(BJ)": 80.3, "r²SCAN-D4": 52.4, "ωB97M(2)": 65.6}}, "starts_relaxed": {"by the learned potential": 54, "by DFT, until clearly higher": 2}, "in_PBE0-D3(BJ)": {"bonds_to_the_centre": [{"ligand": "Cl", "count": 2, "distances_Å": {"Co–Cl": 2.147}, "bond_order": 0.57, "relaxed_force_constant_N_per_m": 206, "ligand's_intrinsic_charge_e": -0.66}, {"ligand": "NCMe", "count": 1, "distances_Å": {"Co–N": 2.008}, "bond_order": 0.28, "relaxed_force_constant_N_per_m": 108, "ligand's_intrinsic_charge_e": 0.1}], "angles_degrees": {"Cl–Co–Cl": [146], "Cl–Co–N": [104, 110]}, "centre's_charge_e": {"intrinsic": 1.21, "Bader": 1.21}, "centre's_intrinsic_spin_population": 2.71, "dipole_moment_D": 9.49, "highest_filled_level_eV": -7.38, "orbital_gap_eV": 4.72, "zero_point_energy_kJ_per_mol": 128.7, "entropy_at_298_K_J_per_mol_K": 421, "strongest_harmonic_infrared_bands_[cm⁻¹,km/mol]": [[114, 12], [341, 22], [448, 121], [1454, 27], [2433, 54]], "atoms_Å": "Co 0.000 0.000 0.000; Cl 2.130 0.215 -0.165; Cl -1.602 -1.100 0.890; C -1.560 3.331 -2.748; C -1.100 2.278 -1.877; N -0.734 1.443 -1.188; H -0.862 3.451 -3.577; H -1.621 4.266 -2.190; H -2.547 3.080 -3.138"}}, {"species": "CoCl2", "name": "cobalt dichloride", "formula": "Cl2Co", "spin": "quartet", "⟨S²⟩_in_ωB97M-V": 3.762, "spins_tried": ["doublet", "quartet"], "starts_relaxed": {"by the learned potential": 14, "by DFT, until clearly higher": 7}, "in_PBE0-D3(BJ)": {"bonds_to_the_centre": [{"ligand": "Cl", "count": 2, "distances_Å": {"Co–Cl": 2.078}, "bond_order": 0.7, "relaxed_force_constant_N_per_m": 259, "ligand's_intrinsic_charge_e": -0.57}], "angles_degrees": {"Cl–Co–Cl": [180]}, "centre's_charge_e": {"intrinsic": 1.14, "Bader": 1.13}, "centre's_intrinsic_spin_population": 2.72, "dipole_moment_D": 0.0, "highest_filled_level_eV": -8.91, "orbital_gap_eV": 5.1, "zero_point_energy_kJ_per_mol": 6.2, "entropy_at_298_K_J_per_mol_K": 286, "strongest_harmonic_infrared_bands_[cm⁻¹,km/mol]": [[517, 136]], "atoms_Å": "Co 0.000 0.000 0.000; Cl 1.914 -0.269 0.765; Cl -1.914 0.269 -0.765"}}, {"species": "MeCN", "name": "acetonitrile", "formula": "C2H3N", "smiles": "CC#N", "spin": "singlet"}], "run_times": ["search over shapes, conformers and spins, with the learned potential OrbMol-v2, 3 runs (3 to 9 atoms): 10 to 61 s each on 4 vCPUs (AMD EPYC).", "PBE0-D3(BJ) relaxations and vibrations, in our DFT code, 3 runs (3 to 9 atoms): 22 to 1,114 s each on 4 vCPUs (AMD EPYC).", "single points in four functionals, with PBE0's charges and bond orders, in our DFT code, 4 runs (3 to 9 atoms): 14 to 351 s each on 4 vCPUs (AMD EPYC).", "CCSD(T) in a triple-zeta basis, and MP2 in a quadruple-zeta one, in our DFT code (9 atoms): 1,310 s on 16 vCPUs (AMD EPYC).", "CCSD(T) in a triple-zeta basis, and MP2 in a quadruple-zeta one, in our DFT code, 2 runs (3 to 6 atoms): 6 to 91 s each on 4 vCPUs (AMD EPYC).", "PBE0-D3(BJ) single points of the two unrelaxed fragments, in our DFT code (3 atoms): 16 s on 4 vCPUs (AMD EPYC)."]}